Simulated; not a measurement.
{"defect": "a vacancy of O", "passivant": "F", "place": "0.4 Å into the amorphous SiO₂ from interface 1, strained Si₀.₇₅Ge₀.₂₅(001) under SiO₂", "stack": "SiO₂ on strained Si₀.₇₅Ge₀.₂₅(001)", "series": ["the passivants of one O vacancy (at O203, a vacancy of O) in a stack of SiO₂ on strained Si₀.₇₅Ge₀.₂₅(001), by the passivant", "F at the O vacancy of amorphous SiO₂ in a stack of SiO₂ on strained Si₀.₇₅Ge₀.₂₅(001), by its depth at interface 1, strained Si₀.₇₅Ge₀.₂₅(001) under SiO₂", "F, at the vacancy that O203 leaves in a stack of SiO₂ on Si(001) (model 3), and in stacks of the same bonding, by the channel's share of Ge"], "model": "The clean cell has 208 atoms and is 10.9 × 10.9 Å in the plane. It repeats 18 Å of Si₀.₇₅Ge₀.₂₅ and 12 Å of amorphous SiO₂, with no vacuum. In the plane the Si₀.₇₅Ge₀.₂₅ has r²SCAN's lattice constant of Si (a = 5.444 Å). The alloy is ordered, but its atoms that bond to the film's anions are all Si, and so are those that bear H. Its band edges are those of a 16-atom cell of another order, which in r²SCAN lay within 0.06 eV (about 10% of the gap) of the mean of six random 64-atom ones. The film is one small, fully bonded network of about 2.2 g/cm³, which stands in for the glass. The channel's atoms with one, two and three bonds to O number 2, 5 and 2 at interface 1, and 2, 5 and 0 at interface 2. The cell has the bonds of a model of SiO₂ on Si(001). That is one of 48 networks that were annealed by switching bonds under a model of springs, with six H atoms on chosen sorts of site. The learned potential PET-MAD relaxed the lowest, and r²SCAN chose among eight for a low energy, a clean gap, a small field in the channel and a usual density. The cell was aged until 47 anneals and pushes with PET-MAD proposed nothing that r²SCAN put 0.01 eV lower. r²SCAN then relaxed its atoms and its period. A real interface has many local structures, and this is only one. The disorder of so small a cell leaves a built-in field of about 0.5 V/nm in the film, in HSE06, which shifts its levels with depth. The alloy's order has two planes of pure Si and two of half Ge in turn, which a trend with depth will follow. The three planes beside interface 2 have no Ge.", "method": "Plane-wave PAW DFT in our DFT code, with waves that fade out about a cutoff of 510 eV and end at 561, the one k-point (¼, ¼, ¼) and 0.01 eV of Gaussian smearing. The meta-GGA r²SCAN and the screened hybrid HSE06 each relaxed all the atoms, at a fixed lattice. The learned potential PET-MAD, which knows no charge, relaxed 46 starts of the bare defect and 50 with the passivant, and proposed their forms. Rough neutral single points, and then the relaxed states' orbitals, suggested which charges could be stable with the Fermi level between about -1.6 and 2.5 eV on HSE06's scale below. No charge past ±4 was tried, nor past ±2 in a cell that differs from the clean one only by an O atom or an added H. r²SCAN relaxed the likeliest forms, and any that were built by rule, with the charge +2, +1 or 0 when bare and +1, 0 or −1 with the passivant. In each charge that the bare defect or the passivated one held, it also relaxed any new form among the lowest two that another learned potential found from those forms and 32 or more distortions. For the bare and the passivated defect that search had two rounds, whose starts and forms are counted together, repeats included. The second had more and other distortions, and handed up to twice as many forms to r²SCAN. HSE06 relaxed the lowest of them, and further starts. Each charge's lowest state was then solved again with a free spin and a search for lower electronic states. A charge counts only if it stays at the defect, and its periodic images are removed by this study's own solution of Komsa and Pasquarello's model for layered dielectrics. The single points are only of the charges that HSE06 holds. So small a cell can't show a shallow level. A layer's band edges are calculated apart, in the same functional on a k-mesh, and lined up by the potential at its inner atoms. They are the bulk material's, and lack a thin layer's confinement, though a monolayer's are those of the lone sheet. A crystal's have r²SCAN's shift from spin–orbit coupling, which nothing else has, and a glass's lie in the tails of its bands. No energy has vibrations or temperature.", "known_errors": "Against 10 measured activation energies of H₂'s reaction with dangling bonds and of the H's loss, with zero-point terms, HSE06 was 0.35 eV off on average (16% of their size). That missed our marks, but beat predicting no change between like cases. The others' mean misses were: HISS 0.36 eV (17%), r²SCAN 0.39 eV (18%). At the Si and Ge of a channel, its barriers counted from H₂ in the gas were on average 0.33 eV too low (21%), and its energies to free an H atom 0.48 eV too high (18%). Some of the measured barriers count from H₂ dissolved in the oxide, which could move that first error by 0.1 eV (6%) either way. Those are all in Si, SiGe, SiC or SiO₂, and no other material's, passivant's or step's energy was checked. r²SCAN's anharmonic X–H stretches were on average 2.6% from 12 measured ones, some of them on free surfaces. That failed our check, as it did no better between like cases than predicting no change. Against 10 measured levels of dangling bonds at Si and SiC under SiO₂, HSE06 was 0.58 eV off on average (28% of the gap). That failed our check, as it did no better between like cases than predicting no change. On Si its +1/0 levels were on average 0.31 eV too low (28%), and its 0/−1 levels 0.13 eV too high (12%). On SiC those of a C adatom over a second-layer C, which may not be the measured centre, were 2.01 eV too high (62%). Against 46 measured levels of main-group defects in bulk crystals, placed in the middle of such stacks' channels, HSE06 gave a value for 43, and was 0.13 eV off on average (7% of the gap). That missed our marks, but beat predicting no change between like cases. Against 24 measured levels of transition metals placed likewise, HSE06 was 0.18 eV off on average (13% of the gap). That passed our check. Against 9 measured levels in insulators, which are less surely assigned, HSE06 gave a value for 7, and was 0.54 eV off on average (8% of the insulator's calculated gap), mostly too low. That missed our marks, but beat predicting no change between like cases. Against 36 measured valence offsets at insulators, HSE06 was 0.73 eV off on average (36% of their size), mostly too low. That missed our marks, but beat predicting no change between like cases. HSE06's isotropic hyperfine couplings were a median of 22% from 9 measured ones. That missed our marks, but beat predicting no change between like cases. A 4×4 k-mesh moved r²SCAN's formation energies of seven defects by up to 0.03 eV (about 1%) in a stack on Si that is 12 Å wide, and a Si vacancy's by 0.18 eV (about 5%) in one of 11 Å. The search for forms had one round unless the method says two, and it can miss a lower one, above all in a glass. After one round, a harder search put some charge over 0.1 eV lower in r²SCAN in 18 of 70 random defects, by 0.55 eV on average (19% of those formation energies) and up to 1.3. After two, a third round did so in 8 of 50 others, by 0.47 eV on average (23% of those formation energies) and up to 1.0. A state with fewer than two unpaired electrons had our DFT code's light search for lower electronic states, and its standard one lowered none of 180 such states. In 139 defects, VASP's r²SCAN levels on the same structures differed by 0.02 eV on average (0.8% of the first layer's HSE06 gap). In 73 cases drawn at random, a wider search from another seed found a passivated form over 0.1 eV lower in r²SCAN for 21, by up to 3.44 eV (74% of its binding energy). In 69 cases, VASP's r²SCAN binding energy on the same structures differed by 0.03 eV on average (0.5%).", "notes": ["The lone interstitial: In HSE06's charge −1 it brings the new bond Si136–F209.", "At a level outside the gap of Si₀.₇₅Ge₀.₂₅, one of the two charges would in time give its carrier to those bands. It stays at the defect here, since this thin cell's gap is wider or its own atoms hold it.", "Bare: The defect may have further levels in its own layer's wider gap, since a charge whose orbital lies in the bands of Si₀.₇₅Ge₀.₂₅ can't be kept on it here.", "With the passivant: The defect may have further levels in its own layer's wider gap, since a charge whose orbital lies in the bands of Si₀.₇₅Ge₀.₂₅ can't be kept on it here.", "With the passivant: In charge 0 it lies 1.7 Å into the amorphous SiO₂ from interface 1, strained Si₀.₇₅Ge₀.₂₅(001) under SiO₂.", "With the passivant: In charge −1 it lies 1.7 Å into the amorphous SiO₂ from interface 1, strained Si₀.₇₅Ge₀.₂₅(001) under SiO₂.", "Bare: In a separate study of the same states, a cell of twice the area moved HSE06's level +2/+1 by -0.16 eV (18% of the gap) and +1/0 by +0.18 eV (20% of the gap). So the levels aren't converged to better than that."], "conventions": "Edges, levels and orbitals count from each functional's own valence edge of Si₀.₇₅Ge₀.₂₅, where that layer comes nearest to the bare defect, though a lone interstitial inside that layer counts from the edge at its own place. A built-in field makes that edge vary with depth, which moves any energy that changes the charge. A binding energy is what it takes to remove the passivant, and a reaction energy is negative where passivation gives energy off. An energy at an edge or at mid-gap has the Fermi level there in Si₀.₇₅Ge₀.₂₅, and each defect in its lowest held charge. Atoms keep their numbers in the clean stack, added ones follow those, and z runs across the layers. Each near atom is at its periodic image nearest the defect, so a bond may cross the cell's edge. An IAO charge is an atom's charge in our DFT code's intrinsic atomic orbitals.", "band_edges_eV": {"HSE06": {"Si₀.₇₅Ge₀.₂₅": {"valence": 0.0, "conduction": 0.91}, "amorphous SiO₂": {"valence": -3.77, "conduction": 3.7}}, "HISS": {"Si₀.₇₅Ge₀.₂₅": {"valence": 0.0, "conduction": 1.17}, "amorphous SiO₂": {"valence": -4.29, "conduction": 4.25}}, "TASK": {"Si₀.₇₅Ge₀.₂₅": {"valence": 0.0, "conduction": 0.84}, "amorphous SiO₂": {"valence": -3.59, "conduction": 4.9}}, "r²SCAN": {"Si₀.₇₅Ge₀.₂₅": {"valence": 0.0, "conduction": 0.57}, "amorphous SiO₂": {"valence": -3.17, "conduction": 3.19}}, "G₀W₀ from HSE06, in the bulk crystal, on HSE06's scale, with no like correction to the defect's levels": {"known_error": "G₀W₀'s edges aren't shown to be better than the hybrids'. It has no vertex terms or vibrations, its gap of Si is 1.41 eV, or 26% over the 1.12 measured at room temperature, and a start from r²SCAN made seven crystals' gaps 6 to 15% narrower.", "Si₀.₇₅Ge₀.₂₅": {"valence": -0.55, "conduction": 0.63}}}, "binding_energy_eV": {"against a free F atom": {"with both in charge +1": {"HSE06": 7.32, "HISS": 7.54, "r²SCAN": 7.46}, "with both in charge 0": {"HSE06": 3.95, "HISS": 4.13, "r²SCAN": 4.33}, "at the valence edge": {"HSE06": 4.56, "HISS": 4.94, "r²SCAN": 4.56}, "at mid-gap": {"HSE06": 4.1, "HISS": 4.36, "r²SCAN": 4.33}, "at the conduction edge": {"HSE06": 3.95, "HISS": 4.13, "r²SCAN": 4.33}}, "against interstitial F, as found at one place 5.3 Å into the amorphous SiO₂": {"at the valence edge, where HSE06 gives that the charge −1": {"HSE06": 1.83, "r²SCAN": 1.31}, "at mid-gap, where HSE06 gives that the charge −1": {"HSE06": 0.92, "r²SCAN": 0.79}, "at the conduction edge, where HSE06 gives that the charge −1": {"HSE06": 0.31, "r²SCAN": 0.51}}}, "reaction_energy_at_mid-gap_eV": {"exchanging atoms with F₂ molecules": {"HSE06": -3.33, "HISS": -3.71, "r²SCAN": -3.47}, "from HF, giving off 1/2 H₂": {"HSE06": -0.42, "HISS": -0.67, "r²SCAN": -0.66}}, "effect on the gap of Si₀.₇₅Ge₀.₂₅": {"bare, it is neutral across the gap; with the passivant, it has a deep level in the gap": ["HSE06", "HISS", "TASK", "r²SCAN"]}, "lowest_held_charges_as_the_Fermi_level_rises_through_that_gap": {"bare": {"HSE06": ["0"], "HISS": ["0"], "TASK": ["0"], "r²SCAN": ["0"]}, "passivated": {"HSE06": ["+1", "0"], "HISS": ["+1", "0"], "TASK": ["+1", "0", "−1"], "r²SCAN": ["+1", "0"]}}, "charge_transition_levels_eV": {"bare": {"+2/0": {"HSE06": -1.4, "HISS": -1.27, "TASK": -1.77, "r²SCAN": -1.59}}, "passivated": {"+1/0": {"HSE06": 0.61, "HISS": 0.81, "TASK": 0.19, "r²SCAN": 0.23}, "0/−1": {"HSE06": 0.92, "HISS": 1.26, "TASK": 0.83, "r²SCAN": 0.67}}}, "agreement_of_the_functionals": {"spread_of_the_binding_energy_at_mid-gap": "0.26 eV, or 6% of HSE06's binding energy", "all_give_the_reaction_with_the_elements_one_sign": true}, "bare_at_mid-gap_in_HSE06": [{"charge": "0", "net_spin_moment_mu_B": 0, "atoms": [{"atom": "Si123", "bonds_angstrom": {"O188": 1.621, "O171": 1.633, "O152": 1.646, "Ge95": 2.409}, "bond_angles_degrees": [101.0, 104.9, 106.2, 112.5, 116.0, 116.4], "iao_charge": 1.49, "iao_charge_in_the_clean_stack": 1.83}, {"atom": "Si98", "bonds_angstrom": {"O208": 1.663, "Ge95": 2.295, "Si90": 2.349, "Si84": 2.387}, "bond_angles_degrees": [99.7, 105.7, 108.3, 113.8, 114.4, 114.5], "iao_charge": 0.56, "iao_charge_in_the_clean_stack": 1.08}, {"atom": "Si84", "bonds_angstrom": {"Si92": 2.33, "Si76": 2.333, "Si79": 2.372, "Si98": 2.387}, "bond_angles_degrees": [93.2, 97.6, 103.2, 109.4, 112.6, 139.4], "iao_charge": -0.09, "iao_charge_in_the_clean_stack": 0.02}, {"atom": "Ge95", "bonds_angstrom": {"Si98": 2.295, "Si123": 2.409, "Ge103": 2.45, "Si85": 2.474}, "bond_angles_degrees": [93.4, 97.7, 109.2, 117.3, 119.7, 120.5], "iao_charge": -0.21, "iao_charge_in_the_clean_stack": -0.18}], "distances_across_the_defect_angstrom": {"Si123–Si98": 4.02}, "new_bonds_angstrom": {"Si84–Si98": 2.39, "Ge95–Si123": 2.41}, "broken_bonds_angstrom": {"Si84–Ge95": 3.8}, "largest_move_of_a_host_atom_angstrom": {"within 5 Å": 1.44, "beyond": 0.37}, "included_correction_for_periodic_images_eV": 0.0}], "passivated_in_HSE06": [{"charge": "+1", "net_spin_moment_mu_B": 0, "atoms": [{"atom": "F209", "bonds_angstrom": {"Si123": 1.706, "Si98": 1.875}, "bond_angles_degrees": [154.9], "iao_charge": -0.46}, {"atom": "Si123", "bonds_angstrom": {"O188": 1.57, "O171": 1.584, "O152": 1.591, "F209": 1.706}, "bond_angles_degrees": [98.6, 104.3, 107.7, 113.9, 114.1, 115.9], "iao_charge": 1.89, "iao_charge_in_the_clean_stack": 1.83}, {"atom": "Si98", "bonds_angstrom": {"O208": 1.624, "F209": 1.875, "Ge95": 2.285, "Si90": 2.302}, "bond_angles_degrees": [99.1, 99.9, 106.2, 107.2, 115.8, 124.6], "iao_charge": 0.96, "iao_charge_in_the_clean_stack": 1.08}], "distances_across_the_defect_angstrom": {"Si123–Si98": 3.5}, "new_bonds_angstrom": {"Si98–F209": 1.88, "Si123–F209": 1.71}, "largest_move_of_a_host_atom_angstrom": {"within 5 Å": 0.26, "beyond": 0.06}, "included_correction_for_periodic_images_eV": 0.08, "near_atoms_angstrom": {"Si123": [0.07, 0.01, -0.5], "O188": [-0.59, -0.2, 0.91], "O152": [1.18, 1.15, -0.53], "O171": [0.43, -1.33, -1.26], "F209": [-1.3, 0.61, -1.34], "Si127": [-1.67, -1.01, 1.82], "O172": [-1.69, -2.55, 1.34], "O193": [0.64, 1.19, 3.21], "O158": [-1.12, -0.83, 3.32], "Si98": [-2.21, 1.31, -2.82], "O173": [2.98, -2.15, 1.08], "O169": [0.7, -3.32, 1.91], "Si132": [-0.13, 0.14, 4.19], "Si122": [2.26, -3.1, 2.2], "O208": [-3.3, 2.24, -2.06], "Ge95": [-0.48, 2.41, -3.82], "O108": [-4.0, -0.73, -2.22], "O149": [2.41, -2.41, 3.64], "Si90": [-3.36, -0.45, -3.75]}}, {"charge": "0", "net_spin_moment_mu_B": 1, "atoms": [{"atom": "F209", "bonds_angstrom": {"Si123": 1.578}, "iao_charge": -0.54}, {"atom": "Si123", "bonds_angstrom": {"F209": 1.578, "O171": 1.607, "O152": 1.607, "O188": 1.613}, "bond_angles_degrees": [103.9, 106.0, 109.6, 110.2, 113.0, 113.6], "iao_charge": 1.87, "iao_charge_in_the_clean_stack": 1.83}, {"atom": "Si98", "bonds_angstrom": {"O208": 1.655, "Si90": 2.293, "Ge95": 2.314}, "bond_angles_degrees": [104.8, 110.3, 115.7], "iao_charge": 0.56, "iao_charge_in_the_clean_stack": 1.08}], "distances_across_the_defect_angstrom": {"Si123–Si98": 3.97}, "new_bonds_angstrom": {"Si123–F209": 1.58}, "largest_move_of_a_host_atom_angstrom": {"within 5 Å": 0.82, "beyond": 0.23}, "hirshfeld_spins": {"Si98": 0.54}, "hyperfine_couplings_MHz": [{"atom": "Si98", "isotope": "Si-29", "isotropic": -481.1, "principal_values": [-610.1, -418.1, -414.9]}, {"atom": "O208", "isotope": "O-17", "isotropic": -34.6, "principal_values": [-48.2, -28.2, -27.5]}, {"atom": "Si84", "isotope": "Si-29", "isotropic": -32.3, "principal_values": [-40.4, -29.1, -27.5]}, {"atom": "Si90", "isotope": "Si-29", "isotropic": -14.4, "principal_values": [-28.6, -8.9, -5.8]}], "localised_orbitals": [{"eV": -0.29, "spin": "up", "filling": 1.0, "share_on_the_near_atoms": 0.54, "largest_shares": {"Si98": 0.32, "Ge95": 0.08, "Si90": 0.06, "Si84": 0.05}}], "included_correction_for_periodic_images_eV": 0.0}, {"charge": "−1", "net_spin_moment_mu_B": 0, "atoms": [{"atom": "F209", "bonds_angstrom": {"Si123": 1.586}, "iao_charge": -0.55}, {"atom": "Si123", "bonds_angstrom": {"F209": 1.586, "O152": 1.605, "O171": 1.607, "O188": 1.612}, "bond_angles_degrees": [101.8, 104.7, 108.9, 111.6, 113.6, 115.1], "iao_charge": 1.87, "iao_charge_in_the_clean_stack": 1.83}, {"atom": "Si98", "bonds_angstrom": {"O208": 1.712, "Si90": 2.336, "Ge95": 2.357}, "bond_angles_degrees": [97.1, 100.3, 102.1], "iao_charge": 0.29, "iao_charge_in_the_clean_stack": 1.08}], "distances_across_the_defect_angstrom": {"Si123–Si98": 3.66}, "new_bonds_angstrom": {"Si123–F209": 1.59}, "largest_move_of_a_host_atom_angstrom": {"within 5 Å": 0.82, "beyond": 0.19}, "localised_orbitals": [{"eV": 0.56, "spin": "both", "filling": 1.0, "share_on_the_near_atoms": 0.72, "largest_shares": {"Si98": 0.41, "Ge95": 0.1, "Si90": 0.09}}], "included_correction_for_periodic_images_eV": -0.01}], "higher_forms_with_the_passivant": {"charge +1": {"r²SCAN": [{"eV_higher": 0.26, "net_spin_moment_mu_B": 0, "new_bonds_angstrom": {"Si123–F209": 1.58}}, {"eV_higher": 1.49, "net_spin_moment_mu_B": 0, "new_bonds_angstrom": {"Si98–O108": 1.84, "Si123–F209": 1.62}, "broken_bonds_angstrom": {"Si90–Si98": 3.15, "Ge95–Si98": 3.98}}]}, "charge 0": {"r²SCAN": [{"eV_higher": 0.41, "net_spin_moment_mu_B": 1, "new_bonds_angstrom": {"Si123–F209": 1.59}}, {"eV_higher": 0.65, "net_spin_moment_mu_B": 1, "new_bonds_angstrom": {"Si98–F209": 1.59}}, {"eV_higher": 1.27, "net_spin_moment_mu_B": 1, "new_bonds_angstrom": {"Si98–Si123": 2.43, "Si98–F209": 1.66}, "broken_bonds_angstrom": {"Si90–Si98": 2.8}}]}, "charge −1": {"r²SCAN": [{"eV_higher": 0.41, "net_spin_moment_mu_B": 0, "new_bonds_angstrom": {"Si84–Si98": 2.42, "Si123–F209": 1.58}, "broken_bonds_angstrom": {"Si84–Ge95": 2.73}}]}}, "run_times": ["r²SCAN relaxation in our DFT code, 32 runs (207 to 209 atoms): 37 to 279 s each on 16 vCPUs (AMD EPYC, Intel Xeon, Intel Xeon 6975P-C, Intel Xeon Platinum 8488C).", "search of the defect's forms with the learned potential PET-MAD, 6 runs (207 to 209 atoms): 144 to 485 s each on 16 vCPUs (AMD EPYC, Intel Xeon).", "r²SCAN single point with a search for lower states in our DFT code, 6 runs (207 to 209 atoms): 97 to 253 s each on 16 vCPUs (AMD EPYC, Intel Xeon).", "r²SCAN rough single points on the proposed forms in our DFT code, 11 runs (207 to 209 atoms): 53 to 121 s each on 16 vCPUs (AMD EPYC, AMD EPYC 9755).", "relaxations with a learned potential, and not DFT, 14 runs (207 to 209 atoms): 4 to 11 s each on one shared H100.", "HSE06 relaxation in our DFT code, 7 runs (207 to 208 atoms): 221 to 856 s each on 16 vCPUs (AMD EPYC, Intel Xeon, Intel Xeon Platinum 8488C).", "HSE06 single point with a search for lower states in our DFT code, 4 runs (208 atoms): 30 to 34 s each on one H100.", "HSE06 single point with a search for lower states in our DFT code, 3 runs (207 atoms): 460 to 658 s each on 32 vCPUs (AMD EPYC).", "HISS single point with a search for lower states in our DFT code, 3 runs (207 atoms): 461 to 783 s each on 32 vCPUs (AMD EPYC, Intel Xeon).", "HISS single point with a search for lower states in our DFT code (208 atoms): 58 s on one H200.", "TASK single point with a search for lower states in our DFT code, 4 runs (207 to 208 atoms): 91 to 276 s each on 16 vCPUs (AMD EPYC, Intel Xeon, Intel Xeon 6975P-C).", "r²SCAN relaxation in our DFT code, 21 runs (208 atoms): 11 to 29 s each on one H100.", "r²SCAN single point with a search for lower states in our DFT code, 3 runs (208 atoms): 12 to 16 s each on one H100.", "HSE06 relaxation in our DFT code, 3 runs (208 atoms): 18 to 33 s each on one H100.", "HISS single point with a search for lower states in our DFT code, 3 runs (208 atoms): 46 to 61 s each on one H100.", "TASK single point with a search for lower states in our DFT code, 3 runs (208 atoms): 12 to 17 s each on one H100.", "HSE06 relaxation in our DFT code (209 atoms): 14 s on one H200.", "HSE06 single point with a search for lower states in our DFT code (209 atoms): 32 s on one H200."]}